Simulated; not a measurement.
{"formula": "AgBiCuF6", "space_group": "C2/c", "property": "magnetic ground state among collinear orders", "method": {"name": "r²SCAN", "program": "dft", "known_error": "On insulators without a U in our tests, it told rightly whether a magnet has a net moment or is an antiferromagnet in 124 of 135, missed measured ordered moments by 0.4 μB on average, and gave an order to 9 of 22 that really have none. Its competing phases and elements may have used any of our builds. Put on one zero, their energies agreed within 0.13 meV per atom in nine of ten, but about one magnetic run in fifty ended in another state."}, "notes": ["The moments are spins alone, and a site's is that within a sphere whose radius is about 0.4 of its atom's shortest bond.", "A label such as F3 counts that element's sites, in the structure's order.", "The values with spin–orbit coupling rest on a further run, with no atom moved and the spins started along c. All the others leave it out."], "caution": "Some of these results are doubtful; see the notes after them.", "values": {"magnetic_order": "antiferromagnetic", "kind_of_order_is_decided_in_this_method": true, "net_moment_μB_per_formula_unit": 0.0, "site_moments_μB": {"Cu": [0.75, -0.75], "F3": [0.06, -0.06]}, "with_spin_orbit": {"sizes_of_spin_moments_μB": {"Cu": 0.75}}, "without_it_on_the_same_k_points": {"sizes_of_spin_moments_μB": {"Cu": 0.75}}, "list_of_orders_from_another_structure_or_filling": [{"order": "the ground state's order (spins opposed in all of the Cu–Cu pairs at 5.69 Å and all at 5.74 Å)", "energy_meV_per_magnetic_atom": -0.9}, {"order": "spins opposed in all of the Cu–Cu pairs at 5.69 Å and 1/4 at 5.74 Å", "energy_meV_per_magnetic_atom": -0.6}, {"order": "spins opposed in half of the Cu–Cu pairs at 5.69 Å and 3/4 at 5.74 Å", "energy_meV_per_magnetic_atom": -0.4}, {"order": "spins opposed in all of the Cu–Cu pairs at 5.69 Å and half at 5.74 Å", "energy_meV_per_magnetic_atom": -0.3}, {"order": "parallel spins", "energy_meV_per_magnetic_atom": 0}]}, "structure": {"cell": {"a": 5.867, "b": 10.082, "c": 9.24, "beta": 90.65}, "sites": [["Ag", "4a", 0, 0, 0], ["Bi", "4e", 0, 0.333, 0.25], ["Cu", "4e", 0, 0.6687, 0.25], ["F", "8f", 0.1366, 0.4955, 0.6344], ["F", "8f", 0.1603, 0.181, 0.6299], ["F", "8f", 0.234, 0.1703, 0.1347]], "relaxed_in": "r²SCAN", "starting_structure": "a calculated one from the Alexandria database"}, "ground_state": {"method": "r²SCAN", "program": "dft", "energy_above_hull_meV_per_atom": 105}, "notes_on_the_results": {"notes": ["By their coarse meshes of k-points, the list's energies can be several meV off.", "The runs in the list of orders had another structure, spin state or filling of the orbitals than the ground state, so their energies don't measure the coupling of its spins.", "The crystal's relaxation began in space group P-31c with 18 atoms in the primitive cell, and didn't keep that symmetry.", "Spins are opposed in all of the Cu–Cu pairs at 5.69 Å and in all at 5.74 Å. The spins form alternating (001) layers, 4.6 Å apart.", "This is the lowest state found from 21 collinear starts. The list's distances and energies, per Cu, are from rougher runs with fewer k-points, on one structure close to the final one. With the two compared states relaxed and with the full k-points, this state lies 0.9 meV per Cu below parallel spins. The list leaves out further states, from +0.1 up.", "The starting structure's symmetry leaves electrons in a partly filled degenerate level, so strains that split it were tried too, and led to this state.", "Parallel spins gain 272 meV per Cu on leaving the crystal's symmetry, under which the electrons share a degenerate level's orbitals equally. That comes from filling some of those orbitals rather than others, together with the distortion, and mostly from the filling if the atoms hardly move. The comparison of the orders allows for it.", "Without a U, the gap in r²SCAN of a compound with moments on an open d shell can be several times too narrow."]}}